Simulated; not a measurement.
{"formula": "MgZn2N2", "space_group": "P-3m1", "property": "point defect", "of": {"defect": "Fe on Mg's site"}, "method": {"name": "r²SCAN supercell at one k-point, searched from several starting structures in PBEsol, relaxed in VASP, given its energies by single points in our DFT code, corrected for its size, and set against HSE06's band edges", "program": "VASP 6.6.1 for the supercells' structures, with our DFT code for their energies, our DFT code for the band edges and the permittivity, and pydefect 0.10.1 for the correction", "known_error": "Twenty-nine levels of Ti to Cu, nearly all in tetrahedral semiconductors, were 0.2 eV from measured ones on average, but both in gaps of over 3.5 eV were 0.8 too high; formation energies were 0.5 eV off for Schottky and Frenkel pairs, nearly all in halides, and a like calculation of neutral oxygen vacancies was 0.8 eV off. All those tests but the oxygen vacancies' had VASP's energies for the supercells, and not our DFT code's. The cells weren't relaxed again in our DFT code, which would usually change the energies only slightly. A capture's relaxation and emission peak are more sensitive to that."}, "notes": ["Charges from +4 to −2 were calculated, in a supercell of 90 atoms whose images lie 9.9 Å apart. There, at one mean-value k-point, away from Γ, VASP relaxed 36 defect structures with PBEsol, and then, with r²SCAN, the best at each charge that the defect held. A relaxation stops, often at its first step in the second functional, once it is predicted to gain under 4 meV more in the first or 8 meV in the second, and that gain is counted. One that runs out of steps may have up to 50 meV left. The size correction (after Kumagai and Oba) uses a static permittivity of 18 to 59 by axis."], "caution": "Some of these results are doubtful; see the notes after them.", "values": {"host_band_gap_eV": 1.45, "stable_charges": [1, 0], "further_charges_may_be_stable": true, "transition_levels": [{"charges": "+1/0", "above_valence_band_eV": 1.25, "below_conduction_band_eV": 0.2}], "formation_energy_with_fermi_level_at_valence_band_top_eV": {"+1": 0.2, "0": 1.45, "-1": 3.89}, "formation_energy_with_fermi_level_in_mid_gap_eV": 0.93, "growth_for_these_energies": {"chemical_potentials_from_elements_at_0_K_eV": {"Fe": -0.23, "Mg": -1.62}, "in_equilibrium_with": ["the phases into which the crystal would decompose, in its place", "elemental Zn", "solid Zn₃N₂ from the Materials Project", "solid Mg₃Zn₃N₄ from our own calculations", "solid FeN from the Materials Project"]}, "unpaired_electrons": {"+1": 5, "0": 4}, "capture_of_a_carrier": {"charge_before": 0, "captures": "hole", "zero_phonon_line_eV": 1.24, "relaxation_energy_eV": 0.49, "mean_phonon_energy_meV": 44, "huang_rhys_factor": null, "classical_barrier_to_nonradiative_capture_eV": 0.29, "emission_peak_if_radiative_eV": 0.75, "emission_width_at_300_K_eV": 0.42}}, "structure": {"cell": {"a": 3.309, "c": 5.73}, "sites": [["Mg", "1a", 0, 0, 0], ["Zn", "2d", "1/3", "2/3", 0.3476], ["N", "2d", "1/3", "2/3", 0.7665]], "relaxed_in": "r²SCAN", "starting_structure": "a calculated one from the Alexandria database"}, "ground_state": {"method": "r²SCAN", "program": "our DFT code", "energy_above_hull_meV_per_atom": 30, "magnetic_order": "none"}, "notes_on_the_results": {"notes": ["Aligned by the mean electrostatic potential, HSE06's valence-band top lies 0.64 eV below r²SCAN's, and its conduction-band bottom 0.10 eV above r²SCAN's, whose gap is 0.71 eV with the supercell's settings. Unless it is said below, a deep level stays put while those edges move, so its depth changes by that edge's shift.", "The formation energies and levels are from single points in our DFT code with r²SCAN, at the same k-point, on the structures that VASP relaxed: the perfect cell's and the defect's at charges of +4, +2, +1, 0 and −1. The elements' energies are our DFT code's too, as the chemical potentials are. The structures, the spins, the orbitals that decide which states count and the relaxation that follows a capture are VASP's. So are r²SCAN's own gap and band edges above.", "At a charge of 0, with four unpaired electrons and 90% of the atoms' spin on one Fe, it has 6 N at 2.29 to 2.39 Å and 6 Zn at 2.72 Å, where Mg had 6 N at 2.33 Å and 6 Zn at 2.76 Å. At a charge of +1, with five unpaired electrons and 81% of the atoms' spin on one Fe, it has 4 N at 2.00 to 2.37 Å and 6 Zn at 2.66 to 2.88 Å, where Mg had 6 N at 2.33 Å and 6 Zn at 2.76 Å (of which 2 N are now 2.67 to 2.71 Å away), and lies 0.4 Å off the site.", "By these energies the crystal can't form from N₂ at 1000 K and 1 bar (−1.03 eV for N), so, of the growths that its competing phases allow, the one that needs the least of that gas is taken, whether or not it is the best. These energies put the crystal 30 meV per atom above its competing phases of other formulas, so it is taken as level with them, which narrows the chemical potentials' range or fixes them.", "At a charge of 0 the defect can capture a hole from the valence-band top, which frees 1.24 eV. The atoms then move, by 4.9 amu^½ Å in mass-weighted distance, and give 0.49 eV to phonons, so the emission peaks at 0.75 eV. Of that relaxation, 0.19 eV is the correction for the cell's size, mostly for the ions' polarisation beyond it. The motion and its forces are only those within the cell. By the forces that set off that motion, the phonons' mean energy is 44 meV, and so the Huang–Rhys factor is 11. That makes the band 0.35 eV wide at half its height in the cold, and 0.42 eV at 300 K. The two states' parabolas cross 0.29 eV up, which is the classical barrier to capture without light. Any error in HSE06's gap passes into these energies. Stiff modes rule the phonons' mean energy, and far softer ones the atoms' motion, so that Huang–Rhys factor can't be trusted. This isn't the light of a transition within Fe's own d or f shells, which wasn't calculated. In our tests in GaN, this method's emission peaks were 0.15 to 0.9 eV too low.", "At a charge of −1 at least one starting structure didn't settle, or rearranged the whole cell, and is left out. Where Fe has a partly filled d or f shell, its levels are less sure, since r²SCAN misplaces such a shell. At a charge of +2 a state with four unpaired electrons lay lowest in PBEsol, but had some of its charge in a band. So the one that was kept, with two unpaired electrons, may be an excited state, and that charge more stable than it seems.", "These numbers aren't settled, and are only for information. With the Fermi level at the valence-band top, the formation energy came out at 0.63 eV at a charge of +2.", "With the Fermi level at the valence-band top, the formation energy is 2.27 eV at a charge of +4. By these runs that charge is never stable, and in a larger cell the defect may not keep it.", "At a charge of −1, where it isn't stable, the last carriers may be the band's own, which only so small a cell holds near the defect. An electron that might trap itself beside it wasn't sought. Only the nearest neighbours are listed, so longer bonds may be left out.", "The remaining notes are on the crystal's structure and ground state.", "At its size, the gap in r²SCAN is typically 20 to 40% too narrow, by our tests, and can be under half the real one."]}, "run_times": {"this_property": ["Our DFT code, r²SCAN single point (5 atoms, 196 k-points): 4 s on 4 vCPUs (AMD EPYC).", "Our DFT code, HSE06 single point (5 atoms, 320 k-points): 12 s on 16 vCPUs (AMD EPYC).", "Our DFT code, r²SCAN single point with band energies (5 atoms, 375 k-points, bands at 4 k-points): 5 s on 4 vCPUs (AMD EPYC).", "Our DFT code, r²SCAN DFPT Γ-point phonons, permittivity and Born charges with their ground state (5 atoms, 847 k-points, further k-points of its own for the field's response): 34 s on 4 vCPUs (Intel Xeon 6975P-C).", "pydefect, finite-size charge corrections, 39 runs: 2 to 4 s each on 4 vCPUs, summing to 97 s.", "Our DFT code, r²SCAN single point, 6 runs (90 atoms, 1 k-point): from 43 s (charged cell) to 1.9 min (spin-polarised) on 4 vCPUs (Intel Xeon), summing to 8.0 min.", "Its runs, timed or not, include those on the perfect crystal, and any on an element, but not those behind its hull of competing phases."]}}